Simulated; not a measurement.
{"formula": "Lu5Ge3", "space_group": "P6_3/mcm", "property": "relaxed structure and ground state", "method": {"name": "r²SCAN", "program": "ABINIT 10.8.3", "in_general": "The crystal is relaxed with density functional theory in ABINIT, a plane-wave PAW code, using r²SCAN, a meta-GGA functional, with spin. DFT starts from a learned potential's guess (PET-MAD or PET-OMat) where that lies near the starting structure, and from the starting structure too where the guess goes far. A few collinear magnetic orders are tried wherever a moment survives, and the relaxation keeps the starting symmetry unless such an order lowers it. All this is at 0 K, for perfectly ordered crystals, without zero-point energy, spin–orbit coupling, a Hubbard U or long-range dispersion forces. ABINIT's PAW files are the JTH set, which was made with PBE."}, "structure": {"cell": {"a": 8.24, "c": 6.187}, "sites": [["Lu", "4d", "1/3", "2/3", 0], ["Lu", "6g", 0.2408, 0, 0.25], ["Ge", "6g", 0.6064, 0, 0.25]], "relaxed_in": "r²SCAN", "starting_structure": "a calculated one from the Materials Project", "before_relaxation": {"space_group": "P6_3/mcm", "cell": {"a": 8.233, "c": 6.204}, "sites": [["Lu", "4d", "1/3", "2/3", 0], ["Lu", "6g", 0.2412, 0, 0.25], ["Ge", "6g", 0.6064, 0, 0.25]]}}, "values": {"volume_Å3_per_atom": 22.74, "density_g_per_cm3": 9.97, "formation_energy_eV_per_atom": -0.875, "band_gap_eV": 0.0, "magnetic_order": "none"}, "notes_on_the_results": {"notes": ["Relaxed Lu₅Ge₃: space group P6_3/mcm, 16 atoms in the primitive cell, 22.74 Å³ per atom, 9.97 g/cm³", "Neighbours: Lu1 has 6 Ge at 2.97 Å and 8 Lu (2 at 3.09 and 6 at 3.55 Å). Lu2 has 5 Ge (2 at 2.83, 1 at 3.01 and 2 at 3.34 Å) and 10 Lu (2 at 3.44, 4 at 3.55 and 4 at 3.68 Å). Ge has 9 Lu at 2.83 to 3.34 Å. The shortest Ge–Ge distance is 3.56 Å.", "Formation energy: −0.875 eV per atom, from hcp Lu (space group P6_3/mmc) and Ge (space group Fd-3m).", "Magnetism: no moments. No lower state came from starting with parallel spins. The first, coarse run had moments, which died in the relaxation.", "Band gap (r²SCAN): none, so it is a metal. The density of states at the Fermi level, averaged over about 0.1 eV, is 0.44 per eV per atom."]}, "run_times": {"this_calculation": ["ABINIT, r²SCAN single point, 4 runs (16 atoms): from 14 min (80 k-points, light settings) to 83 min (80 k-points, spin-polarised, light settings) on 16 vCPUs, summing to 2.7 h.", "The learned potential PET-OMat, finite-difference Hessian to precondition DFT's relaxation, 2 runs (16 atoms): 9 to 10 s each on 4 vCPUs (AMD EPYC).", "ABINIT, r²SCAN relaxation, 2 runs (16 atoms, 80 k-points, spin-polarised, 3 steps): 1.9 to 2.1 h each on 16 vCPUs (AMD EPYC).", "ABINIT, r²SCAN single point with band energies (16 atoms, 175 k-points, bands at 64 k-points): 62 min on 16 vCPUs (Intel Xeon).", "Together these used 124 vCPU-hours."]}}